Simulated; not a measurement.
{"formula": "PbUSn2S6", "space_group": "R3", "property": "refractive index and optical absorption", "method": {"name": "r²SCAN with spin–orbit coupling, by independent particles, with the shift that would give HSE06's gap without the coupling, and without excitons, local fields or phonons", "program": "dft", "known_error": "In our tests it missed 15 measured gaps of compounds of Tl, Pb or Bi by 0.4 eV on average, mostly too low, and eight refractive indices were 4% too high."}, "notes": ["Each transition is smeared by 0.1 eV, which limits how well an onset is placed.", "The remaining notes are on the crystal's structure and ground state.", "The ground state's two gaps alone don't show whether spin–orbit coupling has inverted the bands.", "Without spin–orbit coupling, the gap in r²SCAN+rVV10 of a compound of Pb, Bi or Po can be far wider than the real one, as it is in PbTe and Bi₂Te₃.", "With spin–orbit coupling a gap in r²SCAN+rVV10 is usually too narrow, unless the bands are inverted, so it needn't be nearer the real one than the gap without."], "caution": "Some of these results are doubtful; see the notes after them.", "structure": {"cell": {"a": 7.084, "c": 18.195}, "sites": [["Pb", "3a", 0, 0, 0], ["U", "3a", 0, 0, 0.4869], ["Sn", "3a", 0, 0, 0.2854], ["Sn", "3a", 0, 0, 0.7961], ["S", "9b", 0.0033, 0.3793, 0.2241], ["S", "9b", 0.0155, 0.7244, 0.3958]], "relaxed_in": "r²SCAN+rVV10", "starting_structure": "a calculated one from the Alexandria database"}, "values": {"refractive_index_at_long_wavelengths": 3.35, "electronic_permittivity": 11.2, "refractive_index_at_589_nm": 3.39, "refractive_index_at_589_nm_by_polarisation": {"across c": 3.43, "along c": 3.33}, "birefringence_at_long_wavelengths": 0.331, "birefringence_at_589_nm": 0.1, "abbe_number": null, "onset_of_direct_absorption_at_1_per_μm_eV": 1.36, "onset_above_band_gap_eV": 0.28, "onset_of_direct_absorption_at_10_per_μm_eV": 1.45, "direct_absorption_at_589_nm_per_μm": 30, "efficiency_of_an_ideal_solar_cell_0.5_μm_thick_by_direct_absorption_percent": 24.7}, "ground_state": {"method": "r²SCAN+rVV10", "program": "dft", "energy_above_hull_meV_per_atom": 153, "magnetic_order": "none"}, "notes_on_the_results": {"notes": ["Every transition is moved up by 0.87 eV, which without the coupling would make the least direct gap 1.48 eV, as in HSE06. The coupling narrows r²SCAN's least direct gap by 0.12 eV, to 0.49 eV, which the shift makes 1.36 eV. It narrows r²SCAN's band gap by 0.19 eV, and the same change turns the 1.27 eV in HSE06 into 1.08 eV.", "The absorption at 589 nm is rough: near that height above the edge, a sum on this k-mesh without the coupling is up to 40% off the converged absorption. The absorption that is given below without the coupling is the converged one.", "Up to 8 eV, the mean ε₂, smoothed by 0.1 eV, has peaks of 9.1 at 2.1 eV, 8.9 at 2.8 eV, 11 at 4.2 eV and 12 at 5.5 eV.", "Light of 589 nm lies above the direct gap, so the index there is the real part of a complex one, which we haven't tested and which can change fast with the wavelength. The mean index doesn't rise from 656 nm to 486, where it is 3.78 and 3.56, so it has no Abbe number.", "Sunlight (AM1.5G) offers 44.6 mA/cm² above the band gap of 1.08 eV, of which a film 500 nm thick on a mirror, with no reflection at its front, absorbs 34.4 by direct transitions. With only the radiative loss of a perfect absorber with that gap, a film's efficiency would be 24.7%. That is as uncertain as the absorption near the edge.", "Without the coupling, by the same functional and shift, absorption would reach 1 per μm at 1.52 eV, which is 0.25 eV above its band gap of 1.27 eV; at 589 nm the absorption would be 49 per μm and the index 3.79; a film's efficiency would be 25.4%.", "With an empty 5f shell, the real absorption can begin far under HSE06's gap. UO₃'s begins about 1 eV under it (Wei et al., Chem. Sci. 16, 6744, 2025), and uranyl salts absorb from 2.5 eV (Skrodzki et al., Sci. Rep. 8, 11629, 2018), though our HSE06 gives UO₂F₂ a gap of 5.0 eV. The shift exceeds the unshifted direct gap with the coupling, so the strength of the absorption near the edge is uncertain. The coupling could be strong enough here to have inverted the bands, which this crystal's symmetry wouldn't show. If it has, this isn't an ordinary insulator's spectrum. r²SCAN misplaces the f levels of uranium, so the transitions from or to them are unreliable.", "HSE06's own gap with the coupling is 0.91 eV, where this spectrum takes 1.08."]}, "run_times": {"this_property": ["r²SCAN single point, 2 runs (10 atoms): 18 s (50 k-points) and 30 s (162 k-points) on 4 vCPUs (Intel Xeon).", "r²SCAN single point with band energies (10 atoms, 98 k-points, bands at 89 k-points): 13 s on 16 vCPUs (Intel Xeon).", "r²SCAN single point with band energies (10 atoms, 98 k-points, bands at 42 k-points): 37 s on 4 vCPUs (Intel Xeon).", "HSE06 single point with band energies (10 atoms, 4×4×4 k-mesh, bands at 1 k-point): 2.6 min on 16 vCPUs (Intel Xeon).", "r²SCAN+SOC single point with band energies (10 atoms, 4×4×4 k-mesh, with a search for the band edges over many further k-points): 20 s on 16 vCPUs (Intel Xeon).", "r²SCAN+SOC ground state and band symmetries (10 atoms, 4×4×4 k-mesh): 2.1 min on 16 vCPUs (Intel Xeon).", "r²SCAN+SOC single point with independent-particle optics (10 atoms, 98 k-points, 2,646-point k-mesh for the optics, 120 empty bands): 44 min on 32 vCPUs (Intel Xeon).", "r²SCAN single point with independent-particle optics (10 atoms, 98 k-points, 2,646-point k-mesh for the optics, 106 bands): 58 s on 16 vCPUs (AMD EPYC).", "r²SCAN single point with independent-particle optics (10 atoms, 5×5×5 k-mesh, 106 bands, k·p interpolation between the k-points): 80 s on 4 vCPUs (Intel Xeon).", "Together these used 26 vCPU-hours."]}}